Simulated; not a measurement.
{"formula": "PrScGe", "space_group": "I4/mmm", "property": "magnetic ground state among collinear orders", "method": {"name": "r²SCAN", "program": "our DFT code", "known_error": "On metals with no moment on V to Ni or in an f shell in our tests, it told rightly whether a magnet has a net moment or is an antiferromagnet in 4 of 7, gave moments to 7 of 18 that have no magnetic order, and made weak magnets' moments several times too large. Its competing phases and elements may have used one too. Put on one zero, their energies agreed within 0.13 meV per atom in nine of ten, but about one magnetic run in fifty ended in another state."}, "notes": ["The moments are spins alone, and a site's is that within a sphere whose radius is about 0.4 of its atom's shortest bond.", "The polarisation is averaged over about 0.1 eV.", "Pr is calculated as trivalent, with its 4f electrons held in the core, so their moment and levels are left out. Its PAW file is pslibrary's, regenerated with an added f projector that was set by agreement with VASP.", "r²SCAN can give a metal moments that are too large, or that the real one lacks, and can choose the wrong order."], "caution": "Some of these results are doubtful; see the notes after them.", "values": {"magnetic_order_without_4f_moments": "ferromagnetic", "kind_of_order_is_decided_in_this_method": true, "net_moment_without_4f_moments_μB_per_formula_unit": 1.0, "magnetisation_without_4f_moments_T": 0.15, "site_moments_without_4f_moments_μB": {"Pr": 0.26, "Sc": 0.24, "Ge": -0.06}, "spin_polarisation_at_fermi_level_percent_without_4f_moments": 52, "list_of_orders": [{"order": "parallel spins", "energy_meV_per_magnetic_atom": 0}, {"order": "spins opposed in all of the Pr–Pr pairs at 5.71 Å (no moment on Sc)", "energy_meV_per_magnetic_atom": 15.3}, {"order": "another order (no moment on Pr)", "energy_meV_per_magnetic_atom": 48}, {"order": "no moments", "energy_meV_per_magnetic_atom": 48}]}, "structure": {"cell": {"a": 4.337, "c": 16.121}, "sites": [["Pr", "4e", 0, 0, 0.1772], ["Sc", "4c", 0, 0.5, 0], ["Ge", "4e", 0, 0, 0.3795]], "relaxed_in": "r²SCAN", "starting_structure": "a calculated one from the Materials Project"}, "measured": ["The measured magnetic order is ferrimagnetic, by neutron diffraction, at low temperature (quoted by Del Rose et al., Physical Review Materials, 2022). The calculation holds the 4f electrons of Pr in the core, and so leaves out their moments.", "A real order can be non-collinear, or repeat over a longer distance than any of the few arrangements that are calculated."], "ground_state": {"method": "r²SCAN", "program": "our DFT code", "energy_above_hull_meV_per_atom": 0}, "notes_on_the_results": {"notes": ["By their coarse meshes of k-points, the list's energies can be several meV off.", "This is the lowest state found from 11 collinear starts. The list's distances and energies, per Pr or Sc atom, are from rougher runs with fewer k-points, on the structure relaxed from parallel spins. With the two compared states relaxed and with the full k-points, the best other state lies 14.3 meV per Pr or Sc atom higher."]}}